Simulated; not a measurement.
{"formula": "Ho3Au3Sb4", "space_group": "I-43d", "property": "lattice thermal conductivity", "of": {"temperature_K": 300}, "method": {"name": "the phonons' Boltzmann equation with three-phonon, four-phonon and isotope scattering, and wave-like tunnelling between branches, on forces from r²SCAN", "program": "Our DFT code, phono3py 4.13 and FourPhonon 1.3, with our own scripts for the force constants", "known_error": "In our test of r²SCAN near 300 K on 44 crystals that are bonded in three dimensions, it lay typically 13% above single crystals' measured values and 50% above polycrystals', and one in ten was off by a factor of 2."}, "notes": ["The crystal is taken as perfectly ordered, and any mixing of its elements on one kind of site, as in a solid solution, would usually lower the conductivity, and greatly if their masses differ widely.", "The conductivity is a mean over directions, for the perfect lattice as it is at 0 K, whether or not that survives to this temperature.", "The force constants were fitted to the forces in 50 randomly displaced supercells, with Born charges found by perturbation theory in our DFT code with r²SCAN.", "The strongest bonds set the cubic forces' share, which says little of a loosely held atom.", "The carriers' medians are weighted by the heat that each mode carries, and that of the free path needn't be the product of the other two. These medians follow whichever modes still carry the heat, so more scattering can raise them.", "Branches are counted from the lowest at each wavevector.", "The phonons' mesh has 343 wavevectors, and a listed mode's share of the heat is that of all its equivalent wavevectors together. The modes nearest Γ also stand for the longer waves that the mesh misses, so their shares, and those of the lowest frequencies, depend on the mesh.", "Tunnelling between branches is in the conductivity, and is left out of the shares of the heat and of the medians.", "The 4f levels of Ho, which scatter phonons and hold heat in a real crystal, are left out.", "Wavevectors q are in the reciprocal axes of the conventional cell.", "Our tests of these vibrations against measurement had no crystal with a partly filled 4f shell in the core.", "The values leave out spin–orbit coupling.", "The remaining notes are on the crystal's structure and ground state.", "Ho is calculated as trivalent, with its 4f electrons held in the core, so their moment and levels are left out. Its PAW file is pslibrary's, regenerated with an added f projector that was set by agreement with VASP.", "The ground state's values with spin–orbit coupling are our DFT code's without it, plus the changes that VASP finds in r²SCAN, since our DFT code can't add it with our PAW files that hold 4f electrons in the core."], "caution": "The crystal's structure or ground state is in some doubt; see the notes after the results.", "values": {"conductivity_W_per_m_K": 1.2, "isotopically_pure_conductivity_W_per_m_K": 1.3, "conductivity_in_100_nm_grains_W_per_m_K": 0.82, "frequency_below_which_heat_is_carried_in_100_nm_grains_cm-1": {"50%": 32, "90%": 89}, "percent_of_heat_by_the_lowest_three_branches_in_100_nm_grains": 73, "lattice_thermal_diffusivity_mm2_per_s": 0.74, "isochoric_heat_capacity_MJ_per_m3_K": 1.69, "heat_carriers": {"median_free_path_nm": 39, "median_speed_km_per_s": 1.8, "median_lifetime_ps": 24, "percent_of_heat_capacity_that_carries_half_the_heat": 0.39}, "frequency_below_which_heat_is_carried_cm-1": {"50%": 25, "90%": 69}, "percent_of_heat_by_frequency_cm-1": {"0 to 20": 28, "20 to 30": 32, "30 to 40": 15, "40 to 50": 9, "50 to 60": 2, "60 to 70": 4, "70 to 80": 2, "80 to 90": 1, "90 to 100": 1, "over 100": 5}, "percent_of_heat_by_branch": {"1": 31, "2": 23, "3": 28, "4": 1, "5": 1, "6": 1, "7 to 60": 15}, "modes_that_carry_the_most_heat": [{"branch": 1, "at": "q = (1/7, 1/7, 0)", "equivalent_wavevectors": 12, "frequency_cm-1": 13, "speed_km_per_s": 1.8, "lifetime_ps": 100, "percent_of_heat": 17.1}, {"branch": 3, "at": "q = (1/7, 1/7, 0)", "equivalent_wavevectors": 12, "frequency_cm-1": 25, "speed_km_per_s": 3.5, "lifetime_ps": 28, "percent_of_heat": 16.2}, {"branch": 2, "at": "q = (1/7, 1/7, 0)", "equivalent_wavevectors": 12, "frequency_cm-1": 14, "speed_km_per_s": 2.0, "lifetime_ps": 44, "percent_of_heat": 8.2}, {"branch": 3, "at": "q = (2/7, 1/7, 1/7)", "equivalent_wavevectors": 24, "frequency_cm-1": 41, "speed_km_per_s": 2.7, "lifetime_ps": 11, "percent_of_heat": 5.8}, {"branch": 3, "at": "q = (2/7, 0, 0)", "equivalent_wavevectors": 6, "frequency_cm-1": 34, "speed_km_per_s": 3.2, "lifetime_ps": 24, "percent_of_heat": 5.1}, {"branch": 2, "at": "q = (2/7, 1/7, 1/7)", "equivalent_wavevectors": 24, "frequency_cm-1": 22, "speed_km_per_s": 1.7, "lifetime_ps": 24, "percent_of_heat": 4.8}, {"branch": 1, "at": "q = (2/7, 1/7, 1/7)", "equivalent_wavevectors": 24, "frequency_cm-1": 22, "speed_km_per_s": 1.6, "lifetime_ps": 20, "percent_of_heat": 3.8}, {"branch": 2, "at": "q = (3/7, 2/7, 1/7)", "equivalent_wavevectors": 48, "frequency_cm-1": 32, "speed_km_per_s": 1.3, "lifetime_ps": 11, "percent_of_heat": 2.4}], "heat_capacity_weighted_anharmonic_linewidth_percent_of_frequency": 1.7, "cubic_forces_at_classical_thermal_displacements_percent_of_harmonic": 20, "four_phonon_percent_of_heat_carrying_phonons_scattering": 5, "tunnelling_percent_of_conductivity": 9}, "structure": {"cell": {"a": 9.854}, "sites": [["Ho", "12a", 0.375, 0, 0.25], ["Au", "12b", 0.875, 0, 0.25], ["Sb", "16c", 0.0878, 0.0878, 0.0878]], "relaxed_in": "r²SCAN", "starting_structure": "a calculated one from the Materials Project"}, "ground_state": {"method": "r²SCAN", "program": "our DFT code", "energy_above_hull_meV_per_atom": 0, "magnetic_order_without_4f_moments": "none"}, "notes_on_the_results": {"notes": ["The conductivity would be 5% higher without four-phonon scattering, and 1% higher in the relaxation-time approximation.", "Our own correction for the longest sound waves, which phono3py's mesh samples poorly, gives 19% of the conductivity.", "The grains' walls are taken to scatter every phonon. The conductivity in grains includes 0.11 W/(m K) of tunnelling, which was calculated again with the walls' scattering added to the modes' widths.", "Tunnelling isn't calculated again for the mean values without four-phonon scattering and with one isotope of each element, but is held at 0.11 W/(m K).", "By the fitted force constants, the lowest optical mode at Γ is 49 cm⁻¹, with 54% of its kinetic energy on Au, 35% on Ho and 11% on Sb; and the lowest mode of the waves that double the cell, at N, is 38 cm⁻¹, moving the atoms mostly across the wavevector, with 46% of its kinetic energy on Au, 34% on Ho and 20% on Sb. Under 40 cm⁻¹ the fit can be off by tens of cm⁻¹, and can hide a weak instability. A mode can be low because its atoms are heavy, so these shares needn't show which atom is held most loosely.", "A separate calculation of its harmonic spectrum, by frozen waves, found no imaginary mode at its own wavevectors.", "The remaining notes are on the crystal's structure and ground state.", "Without spin–orbit coupling, a narrow gap in r²SCAN of a compound of Sb, Te, Hg or Tl can be too wide as well as too narrow."]}, "run_times": {"this_property": ["Drawing of randomly displaced supercells: 1 s on 4 vCPUs (Intel Xeon).", "Our DFT code, r²SCAN single point, 54 runs: from 12 s (80 atoms, 2 k-points) to 94 s (100 atoms, 9 k-points) on 16 vCPUs (AMD EPYC), summing to 31 min.", "Our DFT code, r²SCAN DFPT permittivity and Born charges with their ground state (20 atoms, 4×4×4 k-mesh, 8×8×8 k-mesh for the field's response in a reduced basis): 5.0 min on 16 vCPUs (AMD EPYC).", "phono3py and FourPhonon, phonon Boltzmann transport with three-phonon scattering and randomly sampled four-phonon processes, after a fit of force constants to given forces (20 atoms, 343 three-phonon q-points): 1.7 min on 16 vCPUs (AMD EPYC).", "Together these used 9.9 vCPU-hours."]}}